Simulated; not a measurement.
{"formula": "NaAgCdCl4", "space_group": "Imma", "property": "relaxed structure and formation energy", "method": {"name": "r²SCAN+rVV10", "program": "dft"}, "notes": ["A learned potential took the relaxation's first steps, and DFT finished it. No distortion of lower symmetry was looked for, except any that an order of spins or orbitals brings, so the crystal may be unstable against one.", "The hull is built from a list of measured and predicted phases of these elements, in the same method. Most of those were relaxed by a learned potential and then loosely by DFT, which in a few left the potential's cell as it was.", "In our tests the cohesive energies of 22 transition metals missed by 0.4 eV per atom on average, and a compound carries its elements' errors in proportion.", "A label such as Cl1 counts that element's sites, in the structure's order.", "The formation energy is relative to bcc Na, fcc Ag, hcp Cd and Cl₂ molecules.", "Our list of phases has no other structure of this formula, so none was compared.", "r²SCAN+rVV10 puts Cu's and Ag's filled d levels too high, so such a compound's gap is typically 1 to 2 eV too narrow, and can close."], "structure": {"cell": {"a": 7.769, "b": 7.943, "c": 11.141}, "sites": [["Na", "4c", 0.25, 0.25, 0.25], ["Ag", "4e", 0, 0.25, 0.6404], ["Cd", "4a", 0, 0, 0], ["Cl", "8h", 0, 0.0137, 0.2306], ["Cl", "8i", 0.2324, 0.25, 1.0004]], "relaxed_in": "r²SCAN+rVV10", "before_relaxation": {"source": "a calculated one from the Alexandria database", "space_group": "Imma", "cell": {"a": 7.979, "b": 8.064, "c": 11.33}, "sites": [["Na", "4c", 0.25, 0.25, 0.25], ["Ag", "4e", 0, 0.25, 0.6396], ["Cd", "4a", 0, 0, 0], ["Cl", "8h", 0, 0.0134, 0.2298], ["Cl", "8i", 0.2305, 0.25, 0.9991]]}}, "values": {"formation_energy_eV_per_atom": -1.397, "energy_above_hull_meV_per_atom": 23, "cohesive_energy_eV_per_atom": 2.95, "band_gap_eV": 2.93, "gap_is_direct": true, "least_direct_gap_eV": 2.93, "density_g_per_cm3": 3.72, "volume_Å3_per_atom": 24.56, "magnetic_order": "none", "dimensions_of_bonding": 3, "is_polar": false, "nearest_neighbours_Å": {"Ag–Cl": 2.54, "Cd–Cl": 2.57, "Na–Cl": 2.71}, "neighbours": {"Na": "6 Cl (4 at 2.71 and 2 at 2.78 Å) [NaCl₆ octahedron, angles 83 to 97°]", "Ag": "4 Cl (2 at 2.54 and 2 at 2.60 Å) [AgCl₄ tetrahedron]", "Cd": "6 Cl (2 at 2.57 and 4 at 2.68 Å) [CdCl₆ octahedron, angles 85 to 95°]", "Cl1": "1 Ag at 2.54 Å, 1 Cd at 2.57 Å and 2 Na at 2.71 Å", "Cl2": "1 Ag at 2.60 Å, 2 Cd at 2.68 Å and 1 Na at 2.78 Å"}, "shortest_distances_of_other_pairs_Å": {"Na–Na": 3.88, "Na–Cd": 3.93, "Cd–Cd": 3.97}, "lowest_mixture_of_other_formulas": [{"formula": "CdCl2", "space_group": "R-3m", "share_of_atoms": 0.357, "formation_energy_eV_per_atom": -1.429, "structure_is_from": "the Materials Project"}, {"formula": "Na6CdCl8", "space_group": "Fm-3m", "share_of_atoms": 0.357, "formation_energy_eV_per_atom": -2.006, "structure_is_from": "the Materials Project"}, {"formula": "AgCl", "space_group": "Fm-3m", "share_of_atoms": 0.286, "formation_energy_eV_per_atom": -0.673, "structure_is_from": "the Materials Project"}], "energy_above_that_mixture_meV_per_atom": 23}, "notes_on_the_results": {"notes": ["Through its 6 Cl, Na shares edges with 2 Na and 4 Cd, and corners with 6 Ag. Through its 4 Cl, Ag shares corners with 6 Na and 6 Cd. Through its 6 Cl, Cd shares edges with 4 Na and 2 Cd, and corners with 6 Ag.", "No moments survive from a start with parallel spins.", "The band gap is direct, at Γ. The valence bands are as high at a point near k = (0.28, 0, 0.08), to within 0.01 eV. Here k is in the reciprocal axes of the conventional cell."], "on_the_method": {"known_error": "On compounds with a large volume per atom in our tests, it missed measured formation enthalpies by 0.06 eV per atom and volumes by 1.7% on average. Its competing phases and elements may have used any of our builds. Put on one zero, their energies agreed within 0.13 meV per atom in nine of ten, but about one magnetic run in fifty ended in another state."}}, "run_times": {"relaxation_and_ground_state": ["The learned potential PET-MAD, first guess at the structure, which DFT may not use (14 atoms): 9 s on 4 vCPUs (Intel Xeon).", "r²SCAN+rVV10 single point, 2 runs (14 atoms): 16 s (3×3×3 k-mesh, spin-polarised) and 19 s (5×5×5 k-mesh) on 4 vCPUs (Intel Xeon).", "r²SCAN+rVV10 relaxation (14 atoms, 3×3×3 k-mesh, 6 steps): 4 s on 16 vCPUs (AMD EPYC).", "r²SCAN+rVV10 single point with band energies (14 atoms, 3×3×3 k-mesh, bands at 45 k-points): 4 s on 16 vCPUs (AMD EPYC).", "r²SCAN+rVV10 single point with band energies (14 atoms, 3×3×3 k-mesh, bands at 11 k-points): 7 s on 4 vCPUs (AMD EPYC).", "Together these used 5.5 vCPU-minutes."]}}